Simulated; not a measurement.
{"formula": "Cs2H2Te", "space_group": "C2/c", "property": "refractive index and optical absorption", "method": {"name": "r²SCAN+rVV10 by independent particles, moved to HSE06's gap, without excitons, local fields, phonons or spin–orbit coupling", "program": "dft", "known_error": "In our tests on 54 crystals with direct gaps over 1.2 eV, it missed the refractive index measured below the gap by 3% on average, while Abbe numbers were about a quarter too high, and absorption near the edge was often only half the measured."}, "notes": ["If p, d or f levels of Te form a band edge, spin–orbit coupling mixes them, which can brighten a weak or forbidden transition, though not one that parity forbids.", "The onsets share the error of HSE06's gap. In our tests on 150 semiconductors to which it gave 1 to 4 eV, HSE06 missed the measured gap by 0.3 eV on average, and was up to about 1 eV too narrow in ionic ones.", "Coordinates of k are in the reciprocal axes of the conventional cell.", "The remaining notes are on the crystal's structure and ground state.", "The gap in r²SCAN+rVV10 is typically 20 to 30% too narrow, by our tests.", "With spin–orbit coupling a gap in r²SCAN+rVV10 is usually too narrow, so it needn't be nearer the real one than the gap without."], "caution": "Some of these results are doubtful; see the notes after them.", "structure": {"cell": {"a": 10.992, "b": 6.208, "c": 10.745, "beta": 110.89}, "sites": [["Cs", "8f", 0.1278, 0.2291, 0.1287], ["H", "8f", 0.2245, 0.2923, 0.4851], ["Te", "4e", 0, 0.7247, 0.25]], "relaxed_in": "r²SCAN+rVV10", "starting_structure": "a calculated one from the Alexandria database"}, "values": {"refractive_index_at_long_wavelengths": 1.93, "electronic_permittivity": 3.74, "refractive_index_at_589_nm": 2.04, "refractive_index_at_589_nm_by_polarisation": {"at 21° from c": 2.02, "along b": 2.05, "at 41° from a": 2.05}, "birefringence_at_long_wavelengths": 0.024, "birefringence_at_589_nm": 0.032, "abbe_number": 12, "onset_of_direct_absorption_at_1_per_μm_eV": 3.81, "onset_above_band_gap_eV": 0.28, "onset_of_direct_absorption_at_10_per_μm_eV": 4.04, "direct_absorption_at_589_nm_per_μm": 0, "efficiency_of_an_ideal_solar_cell_0.5_μm_thick_by_direct_absorption_percent": 0.2}, "ground_state": {"method": "r²SCAN+rVV10", "program": "dft", "energy_above_hull_meV_per_atom": 0, "magnetic_order": "none"}, "notes_on_the_results": {"notes": ["Every transition is moved up by 0.48 eV, which makes the least direct gap 3.75 eV, as in HSE06. The band gap in HSE06 is 3.53 eV, and without phonons nothing is absorbed between the two.", "The transition across r²SCAN+rVV10's least direct gap, at a point near k = (0.31, 0.25, 0.14), is weak: its Kane energy 2|p|²/m is 0.01 eV, as a mean over polarisations. The first transition at that point whose mean Kane energy is 1 eV or more lies 0.33 eV higher.", "The polarisations' onsets lie close together: their spread, from where one reaches 1 per μm to where all do, is 0.05 eV.", "Up to 11 eV, the mean ε₂, smoothed by 0.1 eV, has peaks of 8.0 at 4.4 eV and 5.2 at 6.9 eV.", "Spin–orbit coupling, which is left out, narrows the least direct gap by 0.16 eV, and may move the onsets by as much."]}, "run_times": {"this_property": ["HSE06 single point with band energies (10 atoms, 18 k-points, bands at 8 k-points): 23 s on 16 vCPUs (Intel Xeon).", "r²SCAN+rVV10 single point with independent-particle optics (10 atoms, 64 k-points, 95 bands, k·p interpolation between the k-points): 69 s on 4 vCPUs (Intel Xeon).", "r²SCAN+rVV10 single point with independent-particle optics (10 atoms, 64 k-points, 1 k-point for the optics, 25 empty bands): 42 s on 4 vCPUs (Intel Xeon).", "Together these used 14 vCPU-minutes."]}}